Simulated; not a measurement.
{"formula": "Na2Pb2US6", "space_group": "C2/m", "property": "refractive index and optical absorption", "method": {"name": "r²SCAN+rVV10 by independent particles, moved to HSE06's gap, without excitons, local fields, phonons or spin–orbit coupling", "program": "dft", "known_error": "In our tests on 54 crystals with direct gaps over 1.2 eV, it missed the refractive index measured below the gap by 3% on average, while Abbe numbers were about a quarter too high, and absorption near the edge was often only half the measured."}, "notes": ["The onsets share the error of HSE06's gap. In our three tests on gaps that end in an empty f level, HSE06 without spin–orbit coupling lay 0 to 1.1 eV above the measured optical gap.", "Coordinates of k are in the reciprocal axes of the conventional cell.", "The remaining notes are on the crystal's structure and ground state.", "Without spin–orbit coupling, the gap in r²SCAN+rVV10 of a compound of Pb, Bi or Po can be far wider than the real one, as it is in PbTe and Bi₂Te₃.", "With spin–orbit coupling a gap in r²SCAN+rVV10 is usually too narrow, so it needn't be nearer the real one than the gap without."], "caution": "Some of these results are doubtful; see the notes after them.", "values": {"refractive_index_at_long_wavelengths": 2.6, "electronic_permittivity": 6.76, "refractive_index_at_589_nm": 2.93, "refractive_index_at_589_nm_by_polarisation": {"perpendicular to the ab plane": 2.54, "along a": 3.1, "along b": 3.12}, "birefringence_at_long_wavelengths": 0.359, "birefringence_at_589_nm": 0.583, "abbe_number": null, "onset_of_direct_absorption_at_1_per_μm_eV": 2.43, "onset_above_band_gap_eV": 0.53, "onset_of_direct_absorption_at_10_per_μm_eV": 2.63, "direct_absorption_at_589_nm_per_μm": 0.15, "efficiency_of_an_ideal_solar_cell_0.5_μm_thick_by_direct_absorption_percent": 12.5}, "structure": {"cell": {"a": 7.284, "b": 12.06, "c": 6.823, "beta": 110.9}, "sites": [["Na", "4g", 0, 0.1792, 0], ["Pb", "4h", 0, 0.334, 0.5], ["U", "2c", 0, 0, 0.5], ["S", "4i", 0.2041, 0, 0.2686], ["S", "8j", 0.2266, 0.1519, 0.7325]], "relaxed_in": "r²SCAN+rVV10", "starting_structure": "a calculated one from the Alexandria database"}, "ground_state": {"method": "r²SCAN+rVV10", "program": "dft", "energy_above_hull_meV_per_atom": 51, "magnetic_order": "none"}, "notes_on_the_results": {"notes": ["Every transition is moved up by 0.95 eV, which makes the least direct gap 1.89 eV, as in HSE06. That is also its band gap.", "The transition across r²SCAN+rVV10's least direct gap, at the zone-boundary point k = (0.5, 0.5, 0), is forbidden or nearly so: its Kane energy 2|p|²/m is under 0.01 eV. The first transition at that point whose mean Kane energy is 1 eV or more lies 2.97 eV higher.", "Direct absorption that is under 1 per μm, but can still matter in a thick piece, begins at the least direct gap of 1.89 eV.", "The polarisations' onsets lie close together: their spread, from where one reaches 1 per μm to where all do, is 0.08 eV.", "Up to 9 eV, the mean ε₂, smoothed by 0.1 eV, has peaks of 6.8 at 3.1 eV and 15 at 5.5 eV.", "Light of 589 nm lies above the direct gap, so the index there is the real part of a complex one, which we haven't tested and which can change fast with the wavelength. The mean index rises by 0.5691 from 656 to 486 nm, for an Abbe number of 3.4, which doesn't count, since the crystal absorbs at or near those wavelengths.", "Sunlight (AM1.5G) offers 17.2 mA/cm² above the band gap of 1.89 eV, of which a film 500 nm thick on a mirror, with no reflection at its front, absorbs 8.7. With only the radiative loss of a perfect absorber with that gap, a film's efficiency would be 12.5%. That is as uncertain as the absorption near the edge.", "The shift exceeds the gap that it corrects, so the strength of the absorption near the edge is uncertain. With an empty 5f shell, the real absorption can begin far under HSE06's gap. UO₃'s begins about 1 eV under it (Wei et al., Chem. Sci. 16, 6744, 2025), and uranyl salts absorb from 2.5 eV (Skrodzki et al., Sci. Rep. 8, 11629, 2018), though our HSE06 gives UO₂F₂ a gap of 5.0 eV. If p, d or f levels of Pb and uranium form a band edge, spin–orbit coupling mixes them, which can brighten a weak or forbidden transition, though not one that parity forbids. r²SCAN+rVV10 misplaces the f levels of uranium, so the transitions from or to them are unreliable.", "Spin–orbit coupling, which is left out, narrows the least direct gap by 0.25 eV, and may move the onsets by as much. The absorption at 589 nm could then be much stronger."]}, "run_times": {"this_property": ["HSE06 single point with band energies (11 atoms, 4×4×4 k-mesh, bands at 1 k-point): 1.7 min on 16 vCPUs (Intel Xeon).", "r²SCAN+rVV10 single point with independent-particle optics (11 atoms, 4×4×4 k-mesh, 112 bands, k·p interpolation between the k-points): 90 s on 4 vCPUs (Intel Xeon).", "r²SCAN+rVV10 single point with independent-particle optics (11 atoms, 4×4×4 k-mesh, 1 k-point for the optics, 29 empty bands): 50 s on 4 vCPUs (Intel Xeon).", "Together these used 37 vCPU-minutes."]}}